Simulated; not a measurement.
{"formula": "AgIrF5", "space_group": "C2/c", "property": "altermagnetism and spin splitting", "method": {"name": "r²SCAN", "program": "dft", "known_error": "Its classing of a given order agreed with a second analysis for all 137 antiferromagnets in our tests, and r²SCAN overstated the largest splitting by 40% in the one metal that we set against photoemission (Yang et al., arXiv:2405.12575)."}, "notes": ["These values belong to the calculated collinear order, which may well not be the real one, and another order would have others.", "The remaining notes are on the crystal's structure and ground state.", "With spin–orbit coupling a gap in r²SCAN is usually too narrow, so it needn't be nearer the real one than the gap without.", "The magnetic orders were compared without spin–orbit coupling, which is strong on Ir, and can change which is lowest.", "r²SCAN can choose the wrong magnetic order, or give one to a crystal that really has none."], "caution": "The crystal's structure or ground state is in some doubt; see the notes after the results.", "structure": {"cell": {"a": 8.687, "b": 6.869, "c": 7.46, "beta": 109.7}, "sites": [["Ag", "4e", 0, 0.478, 0.25], ["Ir", "4a", 0, 0, 0], ["F", "4e", 0, 0.1065, 0.25], ["F", "8f", 0.0686, 0.2631, 0.9772], ["F", "8f", 0.2217, 0.0839, 0.6223]], "relaxed_in": "r²SCAN", "starting_structure": "a calculated one from the Alexandria database"}, "values": {"is_altermagnet": true, "largest_spin_moment_within_a_sphere_μB": 0.47, "wave_type": "d", "mean_splitting_in_the_top_1_eV_of_filled_states_eV": 0.023, "mean_splitting_in_the_bottom_1_eV_of_empty_states_eV": 0.017, "largest_splitting_in_those_filled_states_eV": 0.127, "is_clearly_below_other_sorts_of_order": false, "best_other_order_less_best_altermagnet_meV_per_magnetic_atom": null}, "ground_state": {"method": "r²SCAN", "program": "dft", "energy_above_hull_meV_per_atom": 22, "magnetic_order": "antiferromagnetic"}, "notes_on_the_results": {"notes": ["In the calculated order, spins are opposed in all of the Ir–Ir pairs at 3.73 Å. The real crystal's pattern can be another.", "It is an altermagnet, of d-wave type. No translation or inversion takes one spin's atoms to the other's, but a twofold rotation does. So the two spins' bands are split, with a sign that changes across two surfaces through Γ. Of the orders that were searched, the best that isn't an altermagnet came out no higher than it. That compares the best order of each sort on the structure and k-points of the search's rougher runs, and so leaves out what each gains by relaxing. An order that alternates from cell to cell is no altermagnet. For each of the 5 distinct ways to double the cell, the one that is most like this order was also run, with no atom moved from this order's own relaxed structure. The lowest of those, which alternates across the (2 0 −1) planes, lies within 1 meV per Ir of it, which is too close to rank.", "The splittings leave out spin–orbit coupling, and are between each band and the same band of the other spin at its k-point. A mean splitting is over a mesh of 1,009 k-points that is skewed to keep off the planes where symmetry allows no splitting. The largest splitting found in the top 1 eV of the filled states is 0.13 eV, between −0.49 and −0.36 eV from the valence top, at a point near k = (0.23, 0.22, −0.26). Bands are paired in order of energy, which understates a splitting where they cross. Here k is in the reciprocal axes of the conventional cell. Spin–orbit coupling can quench or turn the moments of Ir, so the real order is unsure.", "The remaining notes are on the crystal's structure and ground state.", "The crystal lies 22 meV per atom above another structure of this formula, one built by analogy with a form of AgGeF₅, in space group C2/c too but with its atoms arranged differently.", "Without a U, the gap in r²SCAN of a compound with moments on an open d shell can be several times too narrow."]}, "run_times": {"this_property": ["r²SCAN single point with band energies (14 atoms, 192 k-points, bands at 504 k-points, spin-polarised): 1.9 min on 16 vCPUs (Intel Xeon).", "r²SCAN single point, 6 runs (spin-polarised): from 29 s (14 atoms, 128 k-points) to 98 s (28 atoms, 64 k-points) on 16 vCPUs (Intel Xeon), summing to 5.3 min.", "Together these used 1.9 vCPU-hours."]}}